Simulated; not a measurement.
{"formula": "Ag3CrF8", "space_group": "C222", "property": "altermagnetism and spin splitting", "method": {"name": "r²SCAN+U (U = 1 eV on Cr)", "program": "dft", "known_error": "Its classing of a given order agreed with a second analysis for all 137 antiferromagnets in our tests, so it is as sure as the calculated order and structure."}, "notes": ["The remaining notes are on the crystal's structure and ground state.", "r²SCAN+U can choose the wrong magnetic order, or give one to a crystal that really has none."], "caution": "The crystal's structure or ground state is in some doubt; see the notes after the results.", "structure": {"cell": {"a": 5.58, "b": 10.526, "c": 6.645}, "sites": [["Ag", "2a", 0, 0, 0], ["Ag", "4k", 0.25, 0.25, 0.7492], ["Cr", "2d", 0, 0, 0.5], ["F", "4g", 0, 0.1993, 0], ["F", "4h", 0, 0.1822, 0.5], ["F", "8l", 0.229, 0.0086, 0.7058]], "relaxed_in": "r²SCAN+U (U = 1 eV on Cr)", "starting_structure": "a calculated one from the Alexandria database"}, "values": {"is_altermagnet": false, "largest_spin_moment_within_a_sphere_μB": 2.22}, "ground_state": {"method": "r²SCAN+U", "program": "dft", "energy_above_hull_meV_per_atom": 52, "magnetic_order": "antiferromagnetic"}, "notes_on_the_results": {"notes": ["In the calculated order, spins are opposed in all of the Ag1–Cr pairs at 3.32 Å. An element's sites are numbered as they come in the structure. The real crystal's pattern can be another.", "It isn't an altermagnet, since a translation takes one spin's atoms to the other's, which makes the two spins' bands the same at every k-point. None of the orders that were searched is one.", "The remaining notes are on the crystal's structure and ground state.", "In its magnetic order, a distortion strains the crystal by up to 1.2% and shifts atoms by up to 0.09 Å, which is averaged out in the structure that is given.", "The crystal comes out as a metal with its U, which suits insulators: a U favours moments, and an order of charges or orbitals that would open a gap can be missed."]}}